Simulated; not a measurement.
{"subject": "Diffusion of one Co adatom on Cu(100) with Co in a quarter of its top layer", "series": ["Adatoms on Cu(100) with Co in a quarter of its top layer, in which the adatom changes", "Co adatoms on Cu(100), with a solute in a quarter of its top layer, in which the solute changes"], "substrate": "The cell has Co₄Cu₇₆ and one adatom, in 10.08 × 10.08 Å at 90°, and is 22.6 Å high. It was cut from the fcc crystal (a = 3.564 Å in PBEsol), with close-packed rows along x, and its lowest 32 atoms are held. The added element's arrangement is a chosen model, p(2×2), and wasn't compared with others, such as mixed, clustered or misfitted ones. In PBEsol the slab's moments of over 0.3 μB are of both signs. The clean slab was relaxed in each semilocal method, also from one random shake, which found nothing lower by over 0.02 eV. No other reconstruction was tried, whatever the real face does.", "method": {"PBEsol": "Plane-wave PAW in the DFT code, with a cutoff of 420 eV (the middle of a smooth one), 3 × 3 k-points centred on Γ, Gaussian smearing of 0.15 eV extrapolated to zero, and a dipole correction. Spin is collinear, with a free moment. Each site and saddle is converged to 0.03 eV/Å on DFT's own forces, and each saddle's DFT curvature along its path is negative or nearly zero, unless a doubt says otherwise. Forces had an SCF tolerance of 1e-6 eV an atom, which is looser than the default. Each energy had the default, and the program's search for lower electronic states. In a magnetic slab that search keeps the order of the slab's moments.", "r²SCAN+rVV10": "Converged in the same way at its own lattice constant (-0.1%), with a cutoff of 510 eV. Its points began at PBEsol's, and it had no search of its own for other sites or paths.", "RPBE": "Converged in the same way at its own lattice constant (+3.1%), with a cutoff of 420 eV. Its points began at PBEsol's, and it had no search of its own for other sites or paths.", "search": "The learned potential PET-OMat-S v1.0.0, corrected to this case's 37 PBEsol points, proposed the structures. From 15 unlike places it found 2 sites and traced 3 paths between sites, and 6 exchanges with one surface atom, of which DFT followed the lowest if it came within about 0.6 eV of the hops. Every energy here is DFT's, but which sites a saddle joins, and the stability of each point in other directions, rest on that corrected potential.", "left_out": "The energies have no zero-point or thermal part, and no spin–orbit coupling. The cell is neutral, and the surface has no defects but those named."}, "known_errors": ["No measurement on a strained, capped, alloyed or partly covered metal was compared. Against 87 measured barriers on flat faces, mostly of metals, r²SCAN+rVV10's median error is 26% (0.08 eV), more often too high than too low, which misses our mark of 20%. Between cases that share an adatom or a substrate and differ by over 0.1 eV, it has the right order in 169 of 186 pairs, with a mean error of 47% of the mean difference. The measurements have errors too, and those of different laboratories sometimes differ severalfold. On the 67 that all three have, the median errors are 25% in r²SCAN+rVV10, 26% in PBEsol and 19% in RPBE.", "Against 26 measured adsorption energies of metal atoms, nearly all on metals, r²SCAN+rVV10's median error is 26% (0.53 eV; always guessing the measured median gives 15%), and it binds too strongly in 21. That misses our mark of 10%.", "A harder search from other starts, begun on another potential, was made for 24 random cases of this sort. It changed none of 31 barriers by over 0.03 eV, and 2 more had a value in only one of the searches. Rearranged structures are only met by chance, and it met one over 0.1 eV below the usual search's lowest in 1 of those cases. In one its lowest site was 1.6 eV (20%) higher.", "In 15 random cases on flat metals, two more layers with a finer k-mesh and more vacuum changed barriers by a mean of 0.01 eV (2% of their mean size) and at most 0.03 eV, and adsorption energies by a mean of 0.04 eV (1% or less of their mean size) and at most 0.14 eV. In 1 case the larger cell gave no barrier. In one more the two cells' lowest sites were unlike structures, 2.8 eV apart.", "In 11 random cases on flat metals, a wider cell changed barriers by a mean of 0.01 eV (3% of their mean size) and at most 0.07 eV, and adsorption energies by a mean of 0.04 eV (1% of their mean size) and at most 0.11 eV. In one more the two cells' lowest sites were unlike structures, 1.1 eV apart."], "meanings": "An adsorption energy is from the clean slab and the free atom, and is negative where the atom binds. A barrier for hopping is the highest saddle on the lowest route that was found from the adatom's lowest site to a copy of it, less that site's energy. A structure counts as rearranged, and not as a site, if an atom of the slab has left its place, or if the adatom lies over 2 Å below where it would touch the slab from above (by covalent radii). In an exchange the adatom takes a surface atom's place, and that atom becomes the adatom. Its barrier also counts from the lowest site.", "doubts": ["Some of these results are doubtful; see the notes after them."], "energies_eV": {"barrier for hopping, in the easiest direction": {"PBEsol": 1.34, "r²SCAN+rVV10": 0.703, "RPBE": 0.95}, "barrier for exchange with a surface atom": {"PBEsol": 0.684, "r²SCAN+rVV10": 0.933, "RPBE": 0.588}, "adsorption energy": {"PBEsol": -4.362, "r²SCAN+rVV10": -3.556, "RPBE": -3.04}}, "agreement_between_methods": ["The barrier for hopping spans 0.637 eV among these 3 methods, or 64% of their mean size.", "The adsorption energy spans 1.322 eV among these 3 methods, or 36% of their mean size.", "Of the easiest hop and exchange, the easiest hop is lower in r²SCAN+rVV10, while exchange is lower in PBEsol and RPBE.", "They agree on the sign of each energy that more than one of them gives."], "rates_per_second": {"about": "At 25, 100, 250 and 400 °C, for crossing one copy of that saddle from the site that its barrier counts from, by transition-state theory with no tunnelling or recrossing. Every method takes PBEsol's prefactors, which treat the adatom alone, on a held slab, as a quantum harmonic oscillator. The prefactors haven't been checked against measurements, and an error of 0.1 eV in a barrier changes a rate 49-fold at 25 °C and 5.6-fold at 400 °C.", "hopping, in the easiest direction": {"prefactor": "5.4e12, 5.3e12, 5.3e12, 5.2e12 (from vibrations of 4.5, 4.8 and 6.5 THz at the site, and 4.5 and 6.1 THz across the saddle)", "PBEsol": "1.2e-10, 4.2e-6, 6.5e-1, 4.9e2", "r²SCAN+rVV10": "7.0e0, 1.7e3, 8.9e5, 2.9e7", "RPBE": "4.7e-4, 7.8e-1, 3.7e3, 4.0e5", "fastest_over_slowest": "5.9e10, 4.0e8, 1.4e6, 5.9e4"}, "exchange with a surface atom": {"prefactor": "5.4e12, 5.3e12, 5.3e12, 5.2e12 (assumed to be that for hopping in the easiest direction, so these rates may be tenfold off or more)", "PBEsol": "1.5e1, 3.1e3, 1.4e6, 4.0e7", "r²SCAN+rVV10": "9.1e-4, 1.3e0, 5.4e3, 5.4e5", "RPBE": "6.2e2, 6.1e4, 1.1e7, 2.1e8", "fastest_over_slowest": "6.8e5, 4.6e4, 2.1e3, 3.8e2"}}, "routes_in_PBEsol": {"barrier for hopping, in the easiest direction": "Routes of this height span the whole plane. On the corrected potential one of them has 4 moves, of 2.2, 2.8, 2.2 and 2.8 Å, and advances by (-5.0, 5.0) Å.", "barrier for exchange with a surface atom": "On the corrected potential the Cu atom that is pushed out ends 3.5 Å from where the adatom was."}, "sites_and_saddles_in_PBEsol": {"lowest site": {"place": "0.2 Å from a fourfold hollow", "nearest_neighbours_A": "1 Co at 2.13, 1 Cu at 2.34, 1 Cu at 2.35, 1 Cu at 2.41", "height_over_the_clean_slab's_outermost_atom_A": 1.41, "most_displaced_atom_of_the_slab": "Cu, by 0.11 Å", "adatom's_Bader_charge_e": 0.07, "adatom's_Hirshfeld_moment_muB_along_the_top_layer's": 2.02, "change_in_the_work_function_eV": -0.23, "atoms_around_the_adatom_A": "Co 0.00 0.00 0.00; Co 1.11 1.11 -1.44; Cu 1.16 -1.50 -1.38; Cu -1.50 1.16 -1.38; Cu -1.41 -1.41 -1.36; Cu -0.16 -0.15 -3.13; Cu 2.36 -0.16 -3.15; Cu -0.17 2.36 -3.15; Cu 3.60 1.11 -1.42; Cu 1.10 3.61 -1.42; Cu -0.15 -2.67 -3.15; Cu -2.68 -0.15 -3.15; Cu 3.65 -1.41 -1.41; Cu -1.42 3.65 -1.41"}, "saddle of the hop": {"energy_over_the_lowest_site_eV": 1.34, "place": "a bridge", "nearest_neighbours_A": "1 Cu at 2.23, 1 Cu at 2.26", "height_over_the_clean_slab's_outermost_atom_A": 1.68, "most_displaced_atom_of_the_slab": "Cu, by 0.17 Å", "adatom's_Bader_charge_e": 0.15, "adatom's_Hirshfeld_moment_muB_along_the_top_layer's": 2.08, "change_in_the_work_function_eV": -0.34, "adatom's_rough_share_of_the_motion_along_the_path": 0.91, "atoms_around_the_adatom_A": "Co 0.00 0.00 0.00; Cu 1.31 0.03 -1.81; Cu -1.42 0.03 -1.76; Co 1.17 -2.44 -1.68; Co 1.17 2.48 -1.67; Cu -1.32 -2.45 -1.62; Cu -1.33 2.51 -1.63; Cu -0.07 -1.24 -3.45; Cu -0.07 1.30 -3.45; Cu 3.74 0.03 -1.70"}, "saddle of the exchange": {"energy_over_the_lowest_site_eV": 0.684, "nearest_neighbours_A": "1 Co at 2.07, 1 Cu at 2.26, 1 Cu at 2.31, 1 Cu at 2.48, 1 Cu at 2.51", "height_over_the_clean_slab's_outermost_atom_A": 0.77, "most_displaced_atom_of_the_slab": "Cu, by 1.28 Å, with its neighbours 1 Co at 2.25, 1 Co at 2.26, 1 Cu at 2.28, 1 Cu at 2.50, 1 Cu at 2.55 Å", "adatom's_Bader_charge_e": 0.06, "adatom's_Hirshfeld_moment_muB_along_the_top_layer's": 1.83, "change_in_the_work_function_eV": 0.04, "adatom's_rough_share_of_the_motion_along_the_path": 0.43, "atoms_around_the_adatom_A": "Co 0.00 0.00 0.00; Co 1.72 -0.78 -0.84; Cu -1.73 -1.44 -0.05; Cu -1.05 1.90 -0.77; Cu 1.54 1.81 -0.73; Cu 0.27 0.52 -2.44; Cu 0.26 -1.97 -2.42; Cu -2.23 0.52 -2.44; Cu -0.87 -3.44 -0.75; Cu 1.60 -3.26 -0.78; Co -3.67 -0.63 -0.84; Cu 2.80 0.55 -2.54; Cu -2.22 -1.96 -2.45; Cu 0.29 3.04 -2.53; Cu -3.54 1.84 -0.79"}, "end of the exchange": {"nearest_neighbours_A": "1 Co at 2.31, 1 Cu at 2.36, 1 Co at 2.45, 2 Cu at 2.46, 1 Cu at 2.47, 1 Cu at 2.48, 1 Cu at 2.49, 1 Cu at 2.54", "height_over_the_clean_slab's_outermost_atom_A": -0.08, "most_displaced_atom_of_the_slab": "Cu, by 2.30 Å, with its neighbours 1 Co at 2.35, 1 Co at 2.36, 1 Cu at 2.39, 1 Cu at 2.42 Å", "place": "in the place of the atom that it pushed out", "adatom's_Bader_charge_e": 0.03, "adatom's_Hirshfeld_moment_muB_along_the_top_layer's": 1.57, "change_in_the_work_function_eV": -0.15, "atoms_around_the_adatom_A": "Co 0.00 0.00 0.00; Co 2.31 0.01 0.06; Cu -1.22 -1.19 1.64; Co -2.45 0.04 0.05; Cu 1.23 -1.27 -1.71; Cu 1.23 1.28 -1.71; Cu -1.28 -1.27 -1.69; Cu -1.28 1.28 -1.70; Cu -0.02 2.49 0.07; Cu 0.02 -2.54 0.10; Cu -0.03 0.01 -3.46; Cu 2.50 -2.51 0.07; Cu 2.48 2.53 0.07; Cu -2.54 2.53 0.07; Cu -2.55 -2.52 0.12"}, "other site 1": {"energy_over_the_lowest_site_eV": 0.0, "place": "0.2 Å from a fourfold hollow", "nearest_neighbours_A": "1 Co at 2.13, 1 Cu at 2.34, 1 Cu at 2.35, 1 Cu at 2.42", "height_over_the_clean_slab's_outermost_atom_A": 1.41, "most_displaced_atom_of_the_slab": "Cu, by 0.11 Å", "adatom's_Bader_charge_e": 0.07, "adatom's_Hirshfeld_moment_muB_along_the_top_layer's": 2.02, "change_in_the_work_function_eV": -0.23, "atoms_around_the_adatom_A": "Co 0.00 0.00 0.00; Co 1.11 1.11 -1.44; Cu 1.16 -1.50 -1.38; Cu -1.50 1.16 -1.38; Cu -1.42 -1.41 -1.35; Cu -0.16 -0.16 -3.13; Cu 2.36 -0.16 -3.15; Cu -0.17 2.36 -3.15; Cu 3.60 1.11 -1.42; Cu 1.10 3.61 -1.42; Cu -0.15 -2.67 -3.15; Cu -2.68 -0.15 -3.15; Cu 3.65 -1.41 -1.41; Cu -1.42 3.65 -1.41"}}, "clean_surface": {"work_function_eV": {"PBEsol": 4.7, "r²SCAN+rVV10": 4.6, "RPBE": 4.33}, "top_layer's_d_band_centre_from_the_Fermi_level_eV": {"PBEsol": {"Co": -1.08, "Cu": -2.32}}, "largest_Hirshfeld_moment_of_an_atom_muB": {"PBEsol": 1.63, "r²SCAN+rVV10": 1.94, "RPBE": 1.81}}, "free_atom": {"moment_muB": {"PBEsol": 3.0, "r²SCAN+rVV10": 3.0, "RPBE": 3.0}}, "notes_on_the_results": {"doubts": ["PBEsol converged on a lower saddle than the one given, which the search's last paths don't include, so it may have missed a lower route.", "PBEsol converged on a lower minimum than the one given, which the search's last paths don't include, so it may have missed a lower site.", "For the saddle of the hop, the program warned in r²SCAN+rVV10 that it couldn't confirm the electronic state as the lowest."]}, "run_times": ["r²SCAN+rVV10 relaxation of a bulk metal in the DFT code (1 atoms): 8 s on 8 vCPUs (AMD EPYC).", "r²SCAN+rVV10 relaxation of a clean slab (80 atoms): 1,371 s on 16 vCPUs (AMD EPYC).", "PBEsol relaxation of a bulk metal in the DFT code (1 atoms): 7 s on 8 vCPUs (AMD EPYC).", "PBEsol relaxation of a clean slab, 2 runs (80 atoms): 58 to 667 s each on 16 vCPUs (AMD EPYC).", "search for sites and paths on the learned potential PET-OMat-S v1.0.0 (81 atoms): 113 s on 8 vCPUs (Intel Xeon).", "PBEsol single points that steer the search in the DFT code, 11 runs (81 atoms): 392 to 643 s each on 16 vCPUs (AMD EPYC, Intel Xeon, Intel Xeon 6975P-C).", "search for sites and paths on the learned potential PET-OMat-S v1.0.0, corrected to the DFT points so far, 4 runs (81 atoms): 195 to 421 s each on 8 vCPUs (AMD EPYC, Intel Xeon).", "PBEsol points that settle a minimum, and its search for lower states, in the DFT code, 4 runs (81 atoms): 1,110 to 3,204 s each on 16 vCPUs (Intel Xeon, Intel Xeon 6975P-C).", "PBEsol points that settle a saddle, and its search for lower states, in the DFT code, 3 runs (81 atoms): 1,260 to 1,758 s each on 16 vCPUs (AMD EPYC, Intel Xeon, Intel Xeon 6975P-C).", "PBEsol single point of a clean slab, with the search for lower states, in the DFT code (80 atoms): 633 s on 16 vCPUs (AMD EPYC).", "PBEsol states of a free atom in the DFT code (1 atoms): 26 s on 8 vCPUs (AMD EPYC).", "PBEsol single points for the adatom's vibrations in the DFT code, 2 runs (81 atoms): 448 to 555 s each on 16 vCPUs (AMD EPYC, Intel Xeon).", "r²SCAN+rVV10 single point of a clean slab, with the search for lower states, in the DFT code (80 atoms): 1,351 s on 16 vCPUs (AMD EPYC).", "r²SCAN+rVV10 states of a free atom in the DFT code (1 atoms): 152 s on 8 vCPUs (AMD EPYC).", "r²SCAN+rVV10 points that settle a minimum, and its search for lower states, in the DFT code, 2 runs (81 atoms): 2,728 to 2,932 s each on 16 vCPUs (AMD EPYC).", "r²SCAN+rVV10 points that settle a saddle, and its search for lower states, in the DFT code, 2 runs (81 atoms): 3,659 to 3,728 s each on 16 vCPUs (AMD EPYC).", "RPBE relaxation of a bulk metal in the DFT code (1 atoms): 6 s on 8 vCPUs (AMD EPYC).", "RPBE relaxation of a clean slab, 2 runs (80 atoms): 43 to 813 s each on 16 vCPUs (AMD EPYC).", "RPBE single point of a clean slab, with the search for lower states, in the DFT code (80 atoms): 840 s on 16 vCPUs (AMD EPYC).", "RPBE states of a free atom in the DFT code (1 atoms): 30 s on 8 vCPUs (AMD EPYC).", "RPBE points that settle a minimum, and its search for lower states, in the DFT code, 2 runs (81 atoms): 1,703 to 3,862 s each on 16 vCPUs (AMD EPYC, Intel Xeon).", "RPBE points that settle a saddle, and its search for lower states, in the DFT code, 2 runs (81 atoms): 2,236 to 2,821 s each on 16 vCPUs (AMD EPYC, Intel Xeon)."]}